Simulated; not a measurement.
{"formula": "YTaO4", "space_group": "P2/c", "property": "a calculation that gave no result", "of": {"calculation": "a search for hops corrected by DFT", "settings": {"ion": "Y", "by": "vacancy", "directions": 3}}, "method": {"name": "a search for hops corrected by DFT, for the crystal as relaxed in r²SCAN", "program": "UPET 0.3.1, and the DFT code"}, "notes": ["The remaining notes are on the crystal's structure and ground state.", "In a wide-gap oxide of Ti, V, Nb, Ta, Mo or W, the gap in r²SCAN is typically 0 to 15% below the measured edge of absorption, by our tests."], "structure": {"cell": {"a": 5.115, "b": 5.459, "c": 5.305, "beta": 96.47}, "sites": [["Y", "2e", 0, 0.2339, 0.25], ["Ta", "2f", 0.5, 0.6947, 0.25], ["O", "4g", 0.2513, 0.0841, 0.5994], ["O", "4g", 0.2683, 0.4367, 0.9925]], "relaxed_in": "r²SCAN", "starting_structure": "a measured one from the Crystallography Open Database"}, "ground_state": {"method": "r²SCAN", "program": "dft", "energy_above_hull_meV_per_atom": 0, "magnetic_order": "none"}, "notes_on_the_results": {"notes": ["No barrier is given for Y by vacancies in all three directions, since DFT didn't settle the saddle in 10 steps from the learned potential's structure. The search ran in the learned potential PET-MAD, in a supercell of 48 atoms that repeats every 8.8 Å, with the crystal's lattice held. The vacancy is made by removing Y³⁺, against a uniform background charge. A real vacancy may take a lower charge than that. As the potential relaxes it in this supercell, without DFT, the vacancy can rest in several forms. The lowest turned up only along one of the paths, and is on a single site. Another, which is 0.12 eV higher, is on a single site. In r²SCAN, the plain vacancy is the lowest, and the form that turned up along a path is 0.01 eV higher. As DFT relaxed the form that turned up along a path, an atom moved 0.9 Å, so its energy may be another form's. Energies are counted from the vacancy's lowest form, and the potential's values, in the same supercell, are in brackets. Those come from structures that the potential relaxed and DFT didn't. The hops calculated in r²SCAN are one of 3.93 Å along ⟨011⟩, with its saddle at 4.71 eV (3.22); one of 5.12 Å along a, at 6.77 eV (4.25). DFT's steps broke off before they had settled the saddle at 6.77 eV, so that energy is only the last step's, and is no result. The potential's own energies, on structures that it relaxed and DFT didn't, give 4.25 eV in this supercell. Taken as they stand, DFT's give a path in all three directions at 6.77 eV. That figure comes from a run that broke down, so it is no result. The path also needs 1 other kind of hop, with a lower saddle, which only the potential calculated. The potential's own figures are also in doubt, since the top of a hop that may decide the barrier changes from 2.02 to 0.01 eV between supercells of 48 and 288 atoms. So large a fall of the potential's barrier probably isn't an effect of the cell's size. In 16 of 18 such falls that we tested, the saddle had slid off as it was relaxed again in the larger cell. Within one search, any second potential only recalculates the energies, with no atom moved, and its figures aren't given here."]}, "run_times": {"this_calculation": ["The learned potential PET-MAD, relaxations and nudged elastic bands for a vacancy's hops (47 atoms, at least 3 paths, minima and saddles relaxed again with 287 atoms): 7.0 min on 16 vCPUs (Intel Xeon).", "The learned potential PET-MAD, finite-difference Hessian to precondition DFT's steps, 4 runs (47 atoms): 28 to 36 s each on 4 vCPUs, summing to 2.2 min.", "r²SCAN single point, 43 runs (47 atoms, 1 k-point, charged cell): 11 to 31 s each on 4 vCPUs (AMD EPYC), summing to 12 min.", "Together these used 2.8 vCPU-hours."]}}